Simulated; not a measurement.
{"formula": "BaPd5Si2", "space_group": "Immm", "property": "Bader charges", "method": {"name": "r²SCAN, with Bader's analysis of the density", "program": "our DFT code", "known_error": "In our tests on over 100 crystals, our DFT code's and VASP's mean charges of an element differed by 0.01 e in the median, and by about 0.3 e at most, in perchlorates, where our DFT code's match a calculation with all the electrons."}, "notes": ["A Bader charge is not an oxidation state: in a salt it's usually smaller, and in an alloy it also counts how the atoms share the space.", "Our own script averages the atoms' charges, and gives any maximum of the density on a bond between two like atoms of a non-metal or metalloid to those atoms.", "Electrons between the atoms, as in an electride, count as an atom's unless the density has a maximum there."], "values": {"mean_charges_e": {"Ba": 1.29, "Pd": -0.51, "Si": 0.63}, "mean_basin_volumes_Å3": {"Ba": 24.2, "Pd": 19.0, "Si": 12.5}}, "structure": {"cell": {"a": 3.962, "b": 7.029, "c": 10.369}, "sites": [["Ba", "2a", 0, 0, 0], ["Pd", "2d", 0.5, 0, 0.5], ["Pd", "8l", 0, 0.1932, 0.3372], ["Si", "4j", 0.5, 0, 0.2708]], "relaxed_in": "r²SCAN", "starting_structure": "a calculated one from the Alexandria database"}, "ground_state": {"method": "r²SCAN", "program": "our DFT code", "energy_above_hull_meV_per_atom": 4, "magnetic_order": "none"}, "run_times": {"this_property": ["Our DFT code, r²SCAN single point with Bader charges (8 atoms, 640 k-points): 29 s on 4 vCPUs (AMD EPYC)."]}}